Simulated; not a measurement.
{"formula": "CuCrO2", "space_group": "R-3m", "property": "the elastic constants, and the bulk, shear and Young's moduli", "method": {"name": "small strains, starting from the crystal as relaxed in revTPSS", "program": "VASP 6.6.1", "run_in": "revTPSS", "as_run": ["VASP strained the relaxed crystal, in revTPSS."], "in_general": "The cell is strained slightly along each independent direction, its atoms are relaxed, and the elastic constants are read from the stresses, in the ground state's own method and magnetic order. The moduli are Hill's means for a dense polycrystal at 0 K. They say how a perfect crystal gives at first, and nothing of when it yields or breaks. Our DFT code, VASP or ABINIT gives the forces and stresses, and our own scripts fit the constants to them. Outside our DFT code they also relax the atoms, and they correct VASP's stress for its cutoff."}, "notes": ["VASP strained the relaxed crystal, in revTPSS."], "caution": "Some of these results are doubtful; see the notes after them.", "values": {"bulk_modulus_in_GPa": null, "shear_modulus_in_GPa": null, "Young's_modulus_in_GPa": null}, "structure": {"cell": {"a": 2.928, "c": 17.342}, "sites": [["Cu", "3a", 0, 0, 0], ["Cr", "3b", 0, 0, 0.5], ["O", "6c", 0, 0, 0.1067]], "relaxed_in": "revTPSS", "starting_structure": "a measured one from the Crystallography Open Database"}, "notes_on_the_results": {"notes": ["Stiffness: no reliable result. A strained cell lies 0.5 meV per atom lower than it would if its stress were linear in the strain, so the stresses give no reliable elastic constants. That can happen where a strain lets an open shell's orbitals or spins settle into another state, or where the crystal is near an instability.", "A linear fit to the stresses all the same gives, in GPa, C₁₁ = 200, C₁₂ = 78.8, C₁₃ = 149, C₃₃ = 487, C₄₄ = 26.6, C₁₄ = −3.9 (atoms relaxed under strains of about 1%, x along a and y in the plane of a and b, averaged over magnetic domains). Hill's mean of those gives a bulk modulus of 161 GPa and a shear modulus of 49.0 GPa. These numbers may be far off, and don't count as results."]}, "run_times": {"this_calculation": ["The learned potential PET-OMat, finite-difference Hessian to precondition DFT's relaxation, 9 runs (16 atoms): 14 to 15 s each on 4 vCPUs (AMD EPYC), summing to 2.1 min.", "VASP, revTPSS relaxation in a fixed cell for the elastic constants, 5 runs (16 atoms, 120 k-points, spin-polarised): from 8.9 min (3 steps) to 23 min (4 steps) on 16 vCPUs, summing to 69 min.", "VASP, revTPSS relaxation in a fixed cell for the elastic constants, 4 runs (16 atoms, 120 k-points, spin-polarised): from 14 min (5 steps) to 25 min (7 steps) on 32 vCPUs, summing to 82 min.", "Together these used 63 vCPU-hours."]}}